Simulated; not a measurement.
{"formula": "Bi3Ir3O11", "space_group": "Pn-3", "property": "band gap", "method": {"name": "HSE06, without phonons or spin–orbit coupling", "program": "dft", "known_error": "In our tests HSE06 left no gap in two magnets that are measured to have one of about 1 eV or more."}, "notes": ["The calculation keeps the crystal's symmetry, so it could miss a gap that needs orbitals or charges to order, or atoms to pair.", "Spin–orbit coupling, which is left out, can open a gap in a partly filled 4d or 5d shell.", "An atomic sphere holds only a third to three quarters of a 4d or 5d ion's spin.", "The remaining notes are on the crystal's structure and ground state.", "Without a U, r²SCAN can turn an insulating oxide or halide with moments into a metal.", "r²SCAN can give a metal moments that are too large, or that the real one lacks, and can choose the wrong order."], "values": {"band_gap_eV": 0.0, "sizes_of_the_largest_moments_within_atomic_spheres_μB": {"Ir": 0.47, "O": 0.19}}, "structure": {"origin_choice": 2, "cell": {"a": 9.401}, "sites": [["Bi", "4b", 0, 0, 0], ["Bi", "8e", 0.3825, 0.3825, 0.3825], ["Ir", "12g", 0.0918, 0.75, 0.25], ["O", "8e", 0.1477, 0.1477, 0.1477], ["O", "12f", 0.6099, 0.25, 0.25], ["O", "24h", 0.0406, 0.084, 0.7561]], "relaxed_in": "r²SCAN", "starting_structure": "a calculated one from the Materials Project"}, "ground_state": {"method": "r²SCAN", "program": "dft", "energy_above_hull_meV_per_atom": 0, "band_gap_eV": 0.0, "band_gap_with_spin_orbit_eV": 0.0, "magnetic_order": "antiferromagnetic"}, "notes_on_the_results": {"notes": ["The remaining notes are on the crystal's structure and ground state.", "Spin–orbit coupling takes the ground state's density of states at the Fermi level from 0.20 to 0.30 per eV per atom.", "Spin–orbit coupling takes the ground state's largest spin moment from 0.27 to 0.17 μB."]}, "run_times": {"this_property": ["HSE06 single point with band energies, 2 runs (68 atoms, 4 k-points, bands at 2 k-points, spin-polarised): 1.7 to 2.1 min each on 32 vCPUs (Intel Xeon).", "PBEsol+U single point, 6 runs (68 atoms, 4 k-points, spin-polarised): 23 to 83 s each on 4 vCPUs (Intel Xeon), summing to 5.0 min.", "PBEsol+U search for the lowest filling of the orbitals (68 atoms, 4 k-points, spin-polarised, light settings): 3.3 min on 16 vCPUs (Intel Xeon).", "Together these used 3.3 vCPU-hours."]}}